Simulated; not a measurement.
{"title": "On β-PbF₂(111), one Pb atom takes 2 OCH₃ in exchange for the surface's halide", "sort": "ligand exchange", "process": "A model of a step in thermal atomic layer etching. Materials and reagents are varied systematically, so this pair needn't be a known or workable etch.", "surface": "β-PbF₂(111). The reacting atom is one of the top Pb atoms, chosen for its low coordination. It starts with 7 F as neighbours, of which no F is terminal.", "notation": "Each energy is that of its equation's right side less the left, so it's negative where energy is released. What isn't in square brackets is a gas.", "series": [{"series": "On fluorides and fluorinated surfaces, a metal atom takes 2 OCH₃ in exchange for the surface's halide", "what_changes": "the surface", "here": "β-PbF₂(111)"}, {"series": "On the (111) face of a fluorite difluoride, a metal atom takes 2 OCH₃ in exchange for the surface's halide", "what_changes": "the compound", "here": "PbF₂"}, {"series": "On β-PbF₂(111), one Pb atom takes 2 of an anionic ligand in exchange for the surface's halide", "what_changes": "the ligand", "here": "OCH₃"}, {"series": "On β-PbF₂(111), one Pb atom takes one OCH₃ after another", "what_changes": "their number", "here": 2}, {"series": "On fluorides and fluorinated surfaces, a metal atom takes as many OCH₃ as its valence", "what_changes": "the surface", "here": "β-PbF₂(111)"}], "method": {"slab": "The slab was cut from the crystal, at r²SCAN+rVV10's lattice, as a stoichiometric and nonpolar one whose ending the learned potential PET-MAD chose. Both its sides were relaxed in r²SCAN+rVV10 before its lowest atoms were held. For this record DFT relaxed all but the 18 held atoms of the slab's 81 (Pb₂₇F₅₄), in a periodic cell of 12.50 by 12.50 Å at 60° (1.35 nm²) that is 27.5 Å high.", "dft": "Plane-wave PAW DFT in our DFT code, with a cutoff of 570 eV (around which the plane waves fade out), the Γ point alone, Gaussian smearing of 0.02 eV and a dipole correction. Each gas is one molecule in a box, at the same cutoff. Structures were converged on r²SCAN+rVV10's own forces, to 0.03 eV/Å unless a doubt says otherwise, by our optimiser, in which a learned potential only chooses the next point. Each energy is then a single point with a search for lower electronic states, magnetic ones included. The values in HSE06-D3(BJ), rev-vdW-DF2, RPBE and ωB97M-V are such single points on r²SCAN+rVV10's structures, and not those methods' own minima or saddles. RPBE has no dispersion term, so can put a state that dispersion binds, as it does a large adsorbed molecule, far too high.", "search": "Each changed surface was searched with the potential PET-MAD-S 1.6, learned from r²SCAN without spin, with D3(BJ) added, in 144 to 528 relaxations from random starts, short hot dynamics, ligands placed anew and hops of anions. Only forms in which every ligand is whole and bonded to the reacting atom, and no other metal atom has moved by over 1.6 Å, were counted. Those counts include a deeper search, from new starts and with more moves of anions, for the surface with 2 OCH₃ on its Pb atom and 2 F fewer and the surface without its Pb atom and 2 F. The vacancy was also searched without the limit on moves, which gained 0.1 eV at most. Molecules' shapes and spins were searched with the learned potential OrbMol-v2. DFT relaxed the lowest one or few of each, and its own lowest is given. A lower form may exist.", "crystal": "The bulk crystal is PbF₂ in the space group Fm-3m, relaxed in r²SCAN+rVV10, with a 6×6×6 mesh of k-points."}, "known_errors": ["This sort missed our check against the temperatures at which chlorosilanes and TiCl₄ begin to etch fluoride powders, which tests only an order. Over 17 cases, the energy of an atom's whole removal from one flat face in r²SCAN+rVV10 put 28 of 38 like pairs (74%) in the measured order, where the mark was 75% and chance gives 50%. Those cases rest on seven slabs, and no other ligand or sort of surface was tested.", "A search with twice the effort and another seed led DFT to a form of one of the changed surfaces over 0.1 eV lower in 11 of 46 repeated cases (by up to 1.33 eV). Those repeats were made without any deeper search. On halides, slabs with 1.5 to 2.1 times the atoms changed 12 cases' energies by 0.076 eV on average (2.1% of their mean size), and by at most 0.22. VASP, on the same structures and where it found the same total moments, changed 26 cases' energies by 0.035 eV on average (1.3% of their mean size), and by at most 0.18. A finer k-mesh changed 24 cases' energies by 0.007 eV on average (0.2% of their mean size), and by at most 0.08.", "With two or more ligands on the atom, one search alone can miss a far lower form. ", "Molecules and crystals passed our check of the changes between like cases, against measured or tabulated enthalpies, which include the vibrations that these energies lack. r²SCAN+rVV10's mean errors, with their shares of the enthalpies' mean size, were 0.17 eV (5%) for 19 sublimations of halides, 0.10 eV (9%) for 13 gaseous dimers and adducts, 0.31 eV (33%) for 9 gas reactions that each exchange two to four F for Cl (half of it from InF₃ alone) and 0.33 eV (35%) for 4 reactions that form gaseous acetylacetonates. In the first two groups its values mostly lie above the enthalpies. On r²SCAN+rVV10's structures the four shares were 4, 8, 50 and 52% in HSE06-D3(BJ); 11, 10, 39 and 46% in rev-vdW-DF2; 43, 42, 41 and 53% in RPBE; 4, 5, 35 and 24% in ωB97M-V.", "Energies are electronic ones, extrapolated to no smearing, with no zero-point, thermal or entropy terms and no spin–orbit coupling. They hold for this slab and coverage, and the slab's size wasn't varied for this case.", "These are differences between minima. No barrier was calculated, nor any decomposition of the ligands, and each gas is the one written molecule, though some would condense or form larger ones."], "doubts": ["Some of these results are doubtful; see the notes after them."], "values": [{"quantity": "energy to take up the last ligand from its acid", "definition": "[the surface with 1 OCH₃ on its Pb atom and 1 F fewer] + CH₃OH → [the surface with 2 OCH₃ on its Pb atom and 2 F fewer] + HF", "eV": {"r²SCAN+rVV10": 0.66, "HSE06-D3(BJ)": 0.57, "rev-vdW-DF2": 0.6, "RPBE": 0.81, "ωB97M-V": 0.66}, "agreement": "The 4 methods with dispersion agree on the sign, and span 0.09 eV, or 14% of r²SCAN+rVV10's value. RPBE, without dispersion, has the same sign as r²SCAN+rVV10."}, {"quantity": "energy for the atom to leave with its ligands", "definition": "[the surface with 2 OCH₃ on its Pb atom and 2 F fewer] → [the surface without its Pb atom and 2 F] + Pb(OCH₃)₂", "eV": {"r²SCAN+rVV10": 2.66, "HSE06-D3(BJ)": 2.75, "rev-vdW-DF2": 2.55, "RPBE": 1.33, "ωB97M-V": 2.71}, "agreement": "The 4 methods with dispersion agree on the sign, and span 0.20 eV, or 8% of r²SCAN+rVV10's value. RPBE, without dispersion, has the same sign as r²SCAN+rVV10."}, {"quantity": "energy for the atom to leave as its plain halide", "definition": "[the starting surface] → [the surface without its Pb atom and 2 F] + PbF₂", "eV": {"r²SCAN+rVV10": 2.88, "HSE06-D3(BJ)": 3.24, "rev-vdW-DF2": 3.33, "RPBE": 2.96, "ωB97M-V": 2.92}, "agreement": "The 4 methods with dispersion agree on the sign, and span 0.45 eV, or 16% of r²SCAN+rVV10's value. RPBE, without dispersion, has the same sign as r²SCAN+rVV10."}, {"quantity": "energy of the whole removal from this site", "definition": "[the starting surface] + 2 CH₃OH → [the surface without its Pb atom and 2 F] + Pb(OCH₃)₂ + 2 HF", "eV": {"r²SCAN+rVV10": 3.84, "HSE06-D3(BJ)": 4.17, "rev-vdW-DF2": 4.24, "RPBE": 4.04, "ωB97M-V": 3.94}, "agreement": "The 4 methods with dispersion agree on the sign, and span 0.40 eV, or 10% of r²SCAN+rVV10's value. RPBE, without dispersion, has the same sign as r²SCAN+rVV10."}, {"quantity": "energy of the whole removal from the bulk crystal", "definition": "[one Pb atom's share of the bulk crystal] + 2 CH₃OH → Pb(OCH₃)₂ + 2 HF", "eV": {"r²SCAN+rVV10": 3.57, "HSE06-D3(BJ)": 3.43, "rev-vdW-DF2": 3.22, "RPBE": 2.51, "ωB97M-V": 3.56}, "agreement": "The 4 methods with dispersion agree on the sign, and span 0.35 eV, or 10% of r²SCAN+rVV10's value. RPBE, without dispersion, has the same sign as r²SCAN+rVV10."}, {"quantity": "energy to take up the last ligand from another reagent", "definition": "[the surface with 1 OCH₃ on its Pb atom and 1 F fewer] + Si(CH₃)₃(OCH₃) → [the surface with 2 OCH₃ on its Pb atom and 2 F fewer] + SiF(CH₃)₃", "eV": {"r²SCAN+rVV10": 0.12, "HSE06-D3(BJ)": 0.06, "rev-vdW-DF2": 0.1, "RPBE": 0.19, "ωB97M-V": 0.14}, "agreement": "The 4 methods with dispersion agree on the sign, and span 0.08 eV, or 67% of r²SCAN+rVV10's value. RPBE, without dispersion, has the same sign as r²SCAN+rVV10."}, {"quantity": "energy of the whole removal from this site by that reagent", "definition": "[the starting surface] + 2 Si(CH₃)₃(OCH₃) → [the surface without its Pb atom and 2 F] + Pb(OCH₃)₂ + 2 SiF(CH₃)₃", "eV": {"r²SCAN+rVV10": 2.74, "HSE06-D3(BJ)": 3.15, "rev-vdW-DF2": 3.24, "RPBE": 2.81, "ωB97M-V": 2.9}, "agreement": "The 4 methods with dispersion agree on the sign, and span 0.50 eV, or 18% of r²SCAN+rVV10's value. RPBE, without dispersion, has the same sign as r²SCAN+rVV10."}], "notes": ["With 1 OCH₃, 1 of the surface's own F has gone to a new site, and that state's energy includes this, on which the methods can differ much.", "With 2 OCH₃, 1 of the surface's own F has gone to a new site, and that state's energy includes this, on which the methods can differ much."], "states": {"about": "All of these are r²SCAN+rVV10's, unless a key names another method. An atom's number is its place in the cell, and a bonded neighbour is any atom within about 1.3 times the sum of the covalent radii. A slab's gap and edges are those of the whole thin slab at its k-points, surface states and underside included, so they aren't the material's own. Where a molecule has no bound empty level, its LUMO is a state of its box. The dipole is the whole cell's, and is positive where its positive end is on top. Numbers differ from state to state. Positions are those of the reacting atom, its ligands and their bonded neighbours, or of the atoms around a vacancy, with the vacuum along +z.", "each": [{"state": "the starting surface", "formula": "Pb₂₇F₅₄", "bonded_neighbours_Å": {"Pb26": "F46 2.46, F64 2.48, F66 2.49, F72 2.50, F51 2.57, F37 2.57, F59 2.57"}, "bonds_that_tie_it_to_the_surface_Å": {"Pb26": [2.46, 2.48, 2.49, 2.5, 2.57, 2.57, 2.57]}, "bader_charges_e": {"Pb26": 1.61}, "gap_eV": {"r²SCAN+rVV10": 4.77, "HSE06-D3(BJ)": 5.63}, "band_edges_from_the_vacuum_eV": {"r²SCAN+rVV10": {"highest_filled": -6.68, "lowest_empty": -1.91}, "HSE06-D3(BJ)": {"highest_filled": -7.22, "lowest_empty": -1.59}}, "dipole_e_Å": 0.02, "positions_Å": "Pb26 4.16 7.22 13.39; F37 2.08 8.42 12.50; F46 4.16 7.21 10.93; F51 6.25 8.42 12.49; F59 4.17 4.81 12.49; F64 4.16 9.62 14.04; F66 2.08 6.01 14.03; F72 6.25 6.01 14.04"}, {"state": "the surface with 1 OCH₃ on its Pb atom and 1 F fewer", "formula": "Pb₂₇CH₃OF₅₃", "other_starts_relaxed_by_dft_lie_higher_by_eV": [0.07, 0.2, 0.2], "bonded_neighbours_Å": {"Pb26": "F51 2.25, F64 2.41, F71 2.42, F59 2.55, O81 2.35"}, "bonds_that_tie_it_to_the_surface_Å": {"Pb26": [2.25, 2.41, 2.42, 2.55]}, "ligands'_bonds_to_metal_atoms_Å": ["OCH₃: O81–Pb26 2.35, O81–Pb27 2.50"], "rise_from_its_starting_place_Å": 0.06, "bader_charges_e": {"Pb26": 1.51, "O81": -1.21, "sum over the ligands": -0.71}, "gap_eV": {"r²SCAN+rVV10": 4.21, "HSE06-D3(BJ)": 5.0}, "dipole_e_Å": 0.4}, {"state": "the surface with 2 OCH₃ on its Pb atom and 2 F fewer", "formula": "Pb₂₇C₂H₆O₂F₅₂", "other_starts_relaxed_by_dft_lie_higher_by_eV": [0.03, 0.25, 0.25], "bonded_neighbours_Å": {"Pb26": "F70 2.24, F62 2.44, F64 2.57, O80 2.35, O85 2.43"}, "bonds_that_tie_it_to_the_surface_Å": {"Pb26": [2.24, 2.44, 2.57]}, "ligands'_bonds_to_metal_atoms_Å": ["OCH₃: O80–Pb26 2.35, O80–Pb27 2.46", "OCH₃: O85–Pb19 2.42, O85–Pb26 2.43"], "rise_from_its_starting_place_Å": 0.17, "bader_charges_e": {"Pb26": 1.48, "O80": -1.21, "O85": -1.2, "sum over the ligands": -1.43}, "gap_eV": {"r²SCAN+rVV10": 3.97, "HSE06-D3(BJ)": 4.76}, "band_edges_from_the_vacuum_eV": {"r²SCAN+rVV10": {"highest_filled": -5.61, "lowest_empty": -1.65}, "HSE06-D3(BJ)": {"highest_filled": -6.21, "lowest_empty": -1.45}}, "dipole_e_Å": 0.51, "positions_Å": "Pb19 6.24 3.65 13.31; Pb26 4.57 7.18 13.56; Pb27 6.26 10.73 13.19; F62 4.81 9.18 12.18; F64 4.14 4.86 12.53; F70 6.21 6.74 12.11; O80 6.18 8.62 14.47; C81 6.44 8.66 15.85; H82 5.59 8.30 16.45; H83 6.65 9.69 16.19; H84 7.30 8.04 16.13; O85 6.19 5.70 14.59; C86 6.02 5.37 15.94; H87 5.90 4.28 16.10; H88 6.88 5.68 16.55; H89 5.13 5.84 16.38"}, {"state": "CH₃OH", "formula": "CH₄O", "bonded_neighbours_Å": {"H1": "O2 0.96"}, "bader_charges_e": {"H1": 0.56, "O2": -1.11}}, {"state": "HF", "formula": "HF", "bonded_neighbours_Å": {"H1": "F2 0.92"}, "bader_charges_e": {"H1": 0.72, "F2": -0.72}}, {"state": "the surface without its Pb atom and 2 F", "formula": "Pb₂₆F₅₂", "other_starts_relaxed_by_dft_lie_higher_by_eV": [0.0, 0.25, 0.3, 0.65], "bonded_neighbours_Å": {"F50": "Pb20 2.33, Pb26 2.54, Pb12 2.54", "F45": "Pb12 2.37, Pb16 2.39, Pb5 2.52", "F58": "Pb25 2.28, Pb16 2.54, Pb19 2.54", "F63": "Pb26 2.42, Pb24 2.44", "Pb12": "F45 2.37, F35 2.44, F46 2.49, F50 2.54, F53 2.55, F48 2.58", "Pb26": "F53 2.32, F63 2.42, F42 2.43, F28 2.47, F50 2.54", "Pb16": "F45 2.39, F47 2.47, F58 2.54, F33 2.54, F48 2.55, F57 2.61", "Pb19": "F60 2.29, F57 2.37, F69 2.42, F62 2.50, F67 2.51, F58 2.54"}, "gap_eV": {"r²SCAN+rVV10": 4.49, "HSE06-D3(BJ)": 5.12}, "dipole_e_Å": 0.52, "positions_Å": "Pb12 6.17 8.35 10.04; Pb16 4.12 4.87 10.03; Pb19 6.11 3.58 13.36; Pb26 6.07 10.81 13.14; F45 4.17 7.19 10.60; F50 6.45 8.37 12.56; F58 3.92 4.55 12.54; F63 3.94 10.31 12.09"}, {"state": "Pb(OCH₃)₂", "formula": "PbC₂H₆O₂", "other_starts_relaxed_by_dft_lie_higher_by_eV": [0.11], "bonded_neighbours_Å": {"Pb1": "O7 2.08, O2 2.10"}, "bader_charges_e": {"Pb1": 1.21, "O2": -1.15, "O7": -1.14}, "homo_lumo_gap_eV": {"r²SCAN+rVV10": 3.42, "HSE06-D3(BJ)": 4.28}, "positions_Å": "Pb1 7.40 9.86 6.28; O2 7.93 9.75 8.31; C3 8.08 10.90 9.11; H4 7.40 10.86 9.96; H5 7.88 11.84 8.57; H6 9.10 10.96 9.50; O7 7.44 7.80 6.02; C8 7.74 6.86 7.03; H9 6.89 6.17 7.16; H10 8.61 6.26 6.73; H11 7.96 7.32 8.00"}, {"state": "PbF₂", "formula": "PbF₂", "bonded_neighbours_Å": {"Pb1": "F2 2.04, F3 2.04"}, "bader_charges_e": {"Pb1": 1.42, "F3": -0.71}}, {"state": "Si(CH₃)₃(OCH₃)", "formula": "SiC₄H₁₂O", "bonded_neighbours_Å": {"Si1": "O14 1.65, C6 1.86, C10 1.87, C2 1.87"}, "bader_charges_e": {"Si1": 3.05, "C10": -0.73, "O14": -1.42}}, {"state": "SiF(CH₃)₃", "formula": "SiC₃H₉F", "bonded_neighbours_Å": {"Si1": "F2 1.61, C11 1.86, C3 1.86, C7 1.86"}, "bader_charges_e": {"Si1": 3.06, "F2": -0.88, "C11": -0.75}}]}, "notes_on_the_results": {"doubts": ["With a first anionic ligand this site rebuilds locally, which in three cases gained only 0.1 to 0.2 eV in r²SCAN+rVV10. The other methods probably differ mostly over that, and not over the exchange. The vacancy rebuilds likewise.", "Against the bulk crystal the vacancy costs 0.27 eV in r²SCAN+rVV10 but 0.74 in HSE06-D3(BJ), so its form may be peculiar to the former."]}, "run_times": ["r²SCAN+rVV10 relaxation in our DFT code, with the learned potential PET-MAD choosing the steps, 18 runs (78 to 89 atoms): 27 to 163 s each on 16 vCPUs (AMD EPYC, Intel Xeon).", "r²SCAN+rVV10 single point in our DFT code, with a search for lower electronic states, 18 runs (78 to 89 atoms): 44 to 111 s each on 16 vCPUs (AMD EPYC, Intel Xeon).", "search for low forms with the learned potential PET-MAD and D3(BJ), 7 runs (78 to 89 atoms): 880 to 4,477 s each on 16 vCPUs (AMD EPYC, Intel Xeon).", "search for low forms with the learned potential PET-MAD and D3(BJ) (81 atoms): 1,565 s on 32 vCPUs (AMD EPYC).", "rev-vdW-DF2 single point in our DFT code, with a search for lower electronic states, 5 runs (78 to 89 atoms): 28 to 54 s each on 16 vCPUs (AMD EPYC, Intel Xeon).", "RPBE single point in our DFT code, with a search for lower electronic states, 5 runs (78 to 89 atoms): 20 to 96 s each on 16 vCPUs (AMD EPYC, Intel Xeon).", "HSE06-D3(BJ) single point in our DFT code, with a search for lower electronic states, 2 runs (81 to 85 atoms): 15 to 18 s each on one H200.", "ωB97M-V single point in our DFT code, with a search for lower electronic states, 2 runs (81 to 85 atoms): 24 to 34 s each on one H200.", "HSE06-D3(BJ) single point in our DFT code, with a search for lower electronic states (89 atoms): 16 s on one H100.", "ωB97M-V single point in our DFT code, with a search for lower electronic states (89 atoms): 33 s on one H100.", "search for a molecule's low forms with the learned potential OrbMol-v2, 6 runs (2 to 18 atoms): 9 to 34 s each on 8 vCPUs (AMD EPYC, Intel Xeon).", "r²SCAN+rVV10 relaxation of a molecule in our DFT code, with the learned potential OrbMol-v2 choosing the steps, 7 runs (2 to 18 atoms): 12 to 43 s each on 16 vCPUs (AMD EPYC, Intel Xeon).", "r²SCAN+rVV10 single point of a molecule in our DFT code, with a search for lower electronic states, 7 runs (2 to 18 atoms): 32 to 169 s each on 8 vCPUs (AMD EPYC, Intel Xeon).", "rev-vdW-DF2 single point of a molecule in our DFT code, with a search for lower electronic states, 6 runs (2 to 18 atoms): 18 to 75 s each on 8 vCPUs (AMD EPYC, Intel Xeon).", "RPBE single point of a molecule in our DFT code, with a search for lower electronic states, 6 runs (2 to 18 atoms): 9 to 48 s each on 8 vCPUs (AMD EPYC, Intel Xeon).", "HSE06-D3(BJ) single point of a molecule in our DFT code, with a search for lower electronic states, 4 runs (2 to 14 atoms): 19 to 38 s each on 8 vCPUs (AMD EPYC).", "ωB97M-V single point of a molecule in our DFT code, with a search for lower electronic states, 3 runs (2 to 6 atoms): 59 to 80 s each on 8 vCPUs (AMD EPYC).", "HSE06-D3(BJ) single point in our DFT code, with a search for lower electronic states, 2 runs (78 atoms): 215 to 240 s each on 16 vCPUs (AMD EPYC, Intel Xeon).", "ωB97M-V single point in our DFT code, with a search for lower electronic states, 2 runs (78 atoms): 527 to 696 s each on 16 vCPUs (AMD EPYC).", "HSE06-D3(BJ) single point of a molecule in our DFT code, with a search for lower electronic states (11 atoms): 11 s on one H100.", "ωB97M-V single point of a molecule in our DFT code, with a search for lower electronic states (11 atoms): 16 s on one H100.", "HSE06-D3(BJ) single point of a molecule in our DFT code, with a search for lower electronic states (18 atoms): 10 s on one H200.", "ωB97M-V single point of a molecule in our DFT code, with a search for lower electronic states, 2 runs (14 to 18 atoms): 18 to 20 s each on one H200.", "a run of our DFT code that needed more memory (14 atoms): 55 s on 8 vCPUs (AMD EPYC).", "r²SCAN+rVV10 single point of the bulk crystal in our DFT code, with a search for lower electronic states (3 atoms): 4 s on 16 vCPUs (AMD EPYC).", "rev-vdW-DF2 single point of the bulk crystal in our DFT code, with a search for lower electronic states (3 atoms): 3 s on 16 vCPUs (AMD EPYC).", "RPBE single point of the bulk crystal in our DFT code, with a search for lower electronic states (3 atoms): 3 s on 16 vCPUs (AMD EPYC).", "HSE06-D3(BJ) single point of the bulk crystal in our DFT code, with a search for lower electronic states (3 atoms): 36 s on 16 vCPUs (AMD EPYC).", "ωB97M-V single point of the bulk crystal in our DFT code, with a search for lower electronic states (3 atoms): 15 s on one H200."]}